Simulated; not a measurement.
{"formula": "IrS2", "space_group": "Pnma", "property": "the band gap in LAK, TASK, mTASK or HLE17, semilocal stand-ins for a hybrid", "method": {"name": "a meta-GGA made for gaps, starting from the crystal as relaxed in r²SCAN", "program": "VASP 6.6.1", "settings": {"functional": "TASK"}, "run_in": "TASK", "in_general": "Each meta-GGA is self-consistent on the ground state's structure and magnetic order, without spin–orbit coupling. Against measured gaps, our mean signed errors for s–p semiconductors and for insulators over 4.5 eV were: TASK +0.1 and −0.5 eV, mTASK +0.4 and +0.5, LAK −0.2 and −2.4, HLE17 −0.3 and −1.7, and r²SCAN −0.6 and −2.5. All were low for oxides with empty d shells, and TASK averaged −0.7 in oxides and fluorides. VASP gives the levels, and our own scripts find the band edges. Any check in GPAW calls Libxc through a wrapper of our own for LAK and HLE17, and makes some of its PAW files afresh."}, "structure": {"cell": {"a": 19.947, "b": 3.58, "c": 5.655}, "sites": [["Ir", "4c", 0.0773, 0.25, 0.0733], ["Ir", "4c", 0.3039, 0.25, 0.0588], ["S", "4c", 0.1236, 0.25, 0.4531], ["S", "4c", 0.2633, 0.25, 0.6793], ["S", "4c", 0.3591, 0.25, 0.4366], ["S", "4c", 0.4914, 0.25, 0.7232]], "relaxed_in": "r²SCAN", "starting_structure": "a measured one from the Crystallography Open Database"}, "values": {"band_gap_in_TASK_in_eV": 0.73, "excess_of_the_least_direct_gap_over_the_band_gap_in_TASK_in_eV": 0.12}, "notes_on_the_results": {"notes": ["Band gap in TASK, by VASP, on the structure that r²SCAN gave: 0.73 eV, indirect, from a point near k = (0, 0.16, 0.2) to Γ. The least direct gap is 0.86 eV, at Γ. Here k is in the reciprocal axes of the conventional cell.", "Band gap in r²SCAN itself, by our DFT code in the ground state: 0.63 eV, indirect, from a point near k = (0.08, 0.15, 0.19) to a point near k = (0, 0, 0.1)."]}, "run_times": {"this_calculation": ["VASP, TASK ground state and band-edge search (24 atoms, 48 k-points): 16 min on 16 vCPUs (Intel Xeon)."]}}